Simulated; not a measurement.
{"formula": "LiTlReBr6", "space_group": "P-31c", "property": "band gap", "method": {"name": "HSE06, without phonons or spin–orbit coupling", "program": "dft", "known_error": "In our one test on a magnet of a 4d or 5d metal HSE06's gap was about 2 eV wider than the measured one, and in 44 magnetic insulators of 3d metals it missed by 0.7 eV on average."}, "notes": ["Whether the gap is direct is judged in the zone of the magnetic cell, which is twice as large as the crystal's primitive cell and folds its bands.", "Spin–orbit coupling, which is left out, may change this gap.", "The remaining notes are on the crystal's structure and ground state.", "The magnetic orders were compared without spin–orbit coupling, which is strong on Re, and can change which is lowest.", "r²SCAN+rVV10 can choose the wrong magnetic order, or give one to a crystal that really has none."], "caution": "The crystal's structure or ground state is in some doubt; see the notes after the results.", "values": {"band_gap_eV": 2.49, "gap_type": "indirect, but nearly direct", "least_direct_gap_eV": 2.5, "band_gap_with_spin_orbit_eV": null}, "structure": {"cell": {"a": 6.783, "c": 13.984}, "sites": [["Li", "2c", "1/3", "2/3", 0.25], ["Tl", "2b", 0, 0, 0], ["Re", "2d", "2/3", "1/3", 0.25], ["Br", "12i", 0.0195, 0.378, 0.6452]], "relaxed_in": "r²SCAN+rVV10", "starting_structure": "a calculated one from the Alexandria database"}, "ground_state": {"method": "r²SCAN+rVV10", "program": "dft", "energy_above_hull_meV_per_atom": 60, "band_gap_eV": 1.65, "band_gap_with_spin_orbit_eV": 1.44, "magnetic_order": "antiferromagnetic"}, "notes_on_the_results": {"notes": ["HSE06 with spin–orbit coupling isn't set up here for magnets. The change that the coupling makes in r²SCAN+rVV10 would leave a gap of 2.28 eV, but what it does to this partly filled shell there needn't hold in HSE06.", "The remaining notes are on the crystal's structure and ground state.", "The ground state's band edges weren't searched for again with spin–orbit coupling, so its gap with that may be too wide."]}, "run_times": {"this_property": ["HSE06 single point with band energies (36 atoms, 6 k-points, bands at 7 k-points, spin-polarised): 4.5 min on 32 vCPUs (Intel Xeon)."]}}